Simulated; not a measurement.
{"formula": "Rh13Ir3", "space_group": "Amm2", "property": "electric field gradients and quadrupole couplings", "method": {"name": "r²SCAN", "program": "dft", "known_error": "These runs use's own PAW data, which differ from the ground state's."}, "notes": ["The gradients are for atoms at rest. Vzz is the tensor's principal value of largest size. A coupling is the size of eQVzz/h, for the isotope's tabulated quadrupole moment Q (Stone, IAEA, INDC(NDS)-0833, 2021). A site's number counts its element's sites in the structure's order.", "Spin–orbit coupling is left out, which can move the gradients at and beside Ir. In our tests it moved some heavy elements' by next to nothing, and Bi's in Bi₂Se₃ by over half."], "caution": "Some of these results are doubtful; see the notes after them.", "structure": {"cell": {"a": 5.413, "b": 8.733, "c": 9.378}, "sites": [["Rh", "2a", 0, 0, 0], ["Rh", "2a", 0, 0, 0.4969], ["Rh", "2b", 0.5, 0, 0.497], ["Rh", "4c", 0.2512, 0, 0.7487], ["Rh", "4d", 0, 0.2501, 0.1654], ["Rh", "4e", 0.5, 0.2483, 0.1646], ["Rh", "8f", 0.2498, 0.2492, 0.9149], ["Ir", "2b", 0.5, 0, 0.9995], ["Ir", "4c", 0.2501, 0, 0.2484]], "relaxed_in": "r²SCAN", "starting_structure": "a calculated one from the Alexandria database"}, "values": {"sites": {"Rh1": {"Vzz_1e21_V_per_m2": 1.33, "asymmetry": 0.32}, "Rh2": {"Vzz_1e21_V_per_m2": 1.43, "asymmetry": 0.52}, "Rh3": {"Vzz_1e21_V_per_m2": -0.62, "asymmetry": 0.95}, "Rh4": {"Vzz_1e21_V_per_m2": 1.56, "asymmetry": 0.37}, "Rh5": {"Vzz_1e21_V_per_m2": 0.44, "asymmetry": 0.84}, "Rh6": {"Vzz_1e21_V_per_m2": 0.39, "asymmetry": 0.43}, "Rh7": {"Vzz_1e21_V_per_m2": -0.49, "asymmetry": 0.86}, "Ir1": {"Vzz_1e21_V_per_m2": 3.5, "asymmetry": 0.15, "Vzz_axis": "along b", "isotope": "191Ir", "quadrupole_coupling_size_MHz": 69.0, "highest_NQR_line_MHz": 34.6}, "Ir2": {"Vzz_1e21_V_per_m2": 3.2, "asymmetry": 0.75, "Vzz_axis": "along b", "isotope": "191Ir", "quadrupole_coupling_size_MHz": 63.2, "highest_NQR_line_MHz": 34.4}}}, "ground_state": {"method": "r²SCAN", "program": "dft", "energy_above_hull_meV_per_atom": 54, "magnetic_order": "none"}, "notes_on_the_results": {"notes": ["By Löwdin's projections in the DFT code, Ir1's d orbitals hold 7.81 electrons, and dxy + dx²−y² − (dxz + dyz)/2 − dz² is +0.03, with z along the axis of Vzz; Ir2's d orbitals hold 7.81 electrons, and dxy + dx²−y² − (dxz + dyz)/2 − dz² is +0.01, with z along the axis of Vzz. These counts move charge from anions to cations, so they compare only between sites with like neighbours, and to about 0.03 electron. A positive imbalance makes Vzz more positive, but uneven p orbitals, which aren't counted, often outweigh it.", "The gradient at Ir1 and Ir2 is less sure than the known error says.", "At Rh1, Rh2, Rh3, Rh4, Rh5, Rh6 and Rh7, a coarser mesh of k-points may change the gradient by up to a quarter, or by 0.04 × 10²¹ V/m² where it is small.", "Where the asymmetry is near 1, Vzz's sign and axis say little."]}, "run_times": {"this_property": ["r²SCAN single point with electric field gradients (16 atoms, 900 k-points): 6.1 min on 4 vCPUs (Intel Xeon).", "r²SCAN single point with electric field gradients on a coarser k-mesh as a check (16 atoms, 448 k-points): 3.5 min on 4 vCPUs (Intel Xeon).", "r²SCAN single point (16 atoms, 448 k-points): 59 s on 16 vCPUs (Intel Xeon).", "Together these used 54 vCPU-minutes."]}}